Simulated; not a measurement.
{"formula": "GaSe", "space_group": "R3m", "property": "relaxed structure and formation energy", "method": {"name": "r²SCAN+rVV10", "program": "dft", "known_error": "On layered crystals in our tests, it missed measured formation enthalpies by 0.08 eV per atom and volumes by 1.9% on average. Its competing phases and elements may have used one too. Put on one zero, their energies agreed within 0.13 meV per atom in nine of ten, but about one magnetic run in fifty ended in another state."}, "notes": ["A learned potential took the relaxation's first steps, and DFT finished it. No distortion of lower symmetry was looked for, except any that an order of spins or orbitals brings, so the crystal may be unstable against one.", "The hull is built from a list of measured and predicted phases of these elements, in the same method. Most of those were relaxed by a learned potential and then loosely by DFT, which in a few left the potential's cell as it was.", "A label such as Ga1 counts that element's sites, in the structure's order.", "The formation energy is relative to α-Ga and trigonal Se.", "The gap in r²SCAN+rVV10 is typically 20 to 30% too narrow, by our tests."], "values": {"formation_energy_eV_per_atom": -0.676, "energy_above_hull_meV_per_atom": 0, "cohesive_energy_eV_per_atom": 3.54, "band_gap_eV": 1.43, "gap_is_direct": true, "least_direct_gap_eV": 1.43, "density_g_per_cm3": 5.04, "volume_Å3_per_atom": 24.52, "magnetic_order": "none", "dimensions_of_bonding": 2, "is_polar": true, "nearest_neighbours_Å": {"Ga–Ga": 2.43, "Ga–Se": 2.46}, "neighbours": {"Ga1": "1 Ga at 2.43 Å and 3 Se at 2.46 Å [GaSe₃, with angles of 100°]", "Ga2": "1 Ga at 2.43 Å and 3 Se at 2.46 Å [GaSe₃, with angles of 100°]", "Se1": "3 Ga at 2.46 Å", "Se2": "3 Ga at 2.46 Å"}, "lowest_mixture_of_other_formulas": [{"formula": "Ga7Se10", "space_group": "R32", "share_of_atoms": 0.85, "formation_energy_eV_per_atom": -0.69, "structure_is_by_analogy": true}, {"formula": "Ga", "share_of_atoms": 0.15}], "energy_above_that_mixture_meV_per_atom": -90}, "measured": ["Measured: band gap 2.01 eV (295 K, photoluminescence peak).", "Measured: band gap 2.0 eV.", "Measured on GaSe (hexagonal, layered): density 5.03 g/cm³.", "Measured on GaSe (hexagonal (lamellar)): density 5.01 g/cm³.", "Measured on GaSe (hexagonal): density 5.03 g/cm³ (300 K).", "Measured on GaSe (phase not stated): formation enthalpy -38.5 kcal/mol (298 K).", "Measured on GaSe (phase not stated): formation enthalpy -161.2 kJ/mol.", "Measured on GaSe (phase not stated): formation enthalpy -146.4 kJ/mol (298 K).", "Measured on GaSe (P63/mmc): volume 24.13 Å³/atom (diffraction).", "Measured on GaSe (P63/mmc): volume 24.24 Å³/atom (diffraction)."], "structure": {"cell": {"a": 3.755, "c": 24.09}, "sites": [["Ga", "3a", 0, 0, 0], ["Ga", "3a", 0, 0, 0.1009], ["Se", "3a", 0, 0, 0.2853], ["Se", "3a", 0, 0, 0.4823]], "relaxed_in": "r²SCAN+rVV10", "before_relaxation": {"source": "a calculated one from the Materials Project", "space_group": "R3m", "cell": {"a": 3.774, "c": 26.114}, "sites": [["Ga", "3a", 0, 0, 0], ["Ga", "3a", 0, 0, 0.0933], ["Se", "3a", 0, 0, 0.2891], ["Se", "3a", 0, 0, 0.4708]]}}, "notes_on_the_results": {"notes": ["Through its 3 Se, each Ga shares corners with 6 Ga (Ga–Se–Ga 100°).", "The strongest bonds, judged by their lengths, form layers, and the shortest contact between those is Se–Se at 3.94 Å.", "Another structure of this formula, a measured one (COD 2105478) in space group P-6m2, is level with the crystal, and has nearly the same volume.", "No moments survive from a start with parallel spins.", "The band gap is direct, at the zone-boundary point k = (0, 0, 1.5). Here k is in the reciprocal axes of the conventional cell."]}, "run_times": {"relaxation_and_ground_state": ["r²SCAN+rVV10 single point (4 atoms, 100 k-points, spin-polarised): 4 s on 4 vCPUs (Intel Xeon 6975P-C).", "r²SCAN+rVV10 relaxation, 2 runs (4 atoms): 6 s (100 k-points, 7 steps) and 12 s (400 k-points, 3 steps) on 4 vCPUs (Intel Xeon 6975P-C).", "r²SCAN+rVV10 single point with band energies, 3 runs (4 atoms, 100 k-points): from 5 s (bands at 12 k-points) to 8 s (bands at 80 k-points) on 4 vCPUs (Intel Xeon 6975P-C), summing to 19 s.", "Together these used 2.7 vCPU-minutes."]}}